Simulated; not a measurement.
{"formula": "Na2AuSb", "space_group": "Cmcm", "property": "Seebeck coefficient against doping and temperature", "of": {"carriers": "electrons"}, "method": {"name": "Boltzmann equation at a constant relaxation time, on HSE06's bands with spin–orbit coupling, as our own script fitted them to its levels and r²SCAN's", "program": "The DFT code and BoltzTraP2 26.3.1", "known_error": "In our tests on 16 doped crystals with gaps under 1 eV in r²SCAN, it missed 66 measured coefficients by 20 μV/K in the median, and nine in ten by under 70."}, "notes": ["BoltzTraP2 interpolated the bands from 615 k-points that symmetry leaves distinct, and misses further points near the edges by about 1 meV.", "The undoped values hang on the gap, and the coefficient above all on the assumption that electrons and holes have the same relaxation time. At 300 K they hold only for a perfect crystal, since a real one's defects can outnumber so few carriers. At 300 K the coefficient can be tens of μV/K off, since the sums count no state over 18 kT from the Fermi level.", "Each mass is that of one parabolic band with as many electrons and the same conductivity or Seebeck coefficient. Those are of the electrons alone, and count the undoped crystal's own among them.", "The values without an axis are for grains of all orientations side by side.", "While one sign of carrier conducts, the coefficient depends on how the relaxation time changes with energy, and not on its length. The second set of values has scattering in proportion to the density of states, which in doped crystals missed measurements by more, nearly always falling short, and sometimes had the wrong sign.", "Doping only moves the Fermi level in the static crystal's bands, which is crude at 10²¹ per cm³. Phonon drag and polarons are left out, and whether the crystal can be so doped or so heated isn't calculated.", "The remaining notes are on the crystal's structure and ground state.", "Without spin–orbit coupling, a narrow gap in r²SCAN+rVV10 of a compound of Sb, Te, Hg or Tl can be too wide as well as too narrow.", "With spin–orbit coupling a gap in r²SCAN+rVV10 is usually too narrow, so it needn't be nearer the real one than the gap without."], "caution": "Some of these results are doubtful; see the notes after them.", "values": {"net_doping_per_cm3": [1e+18, 1e+19, 1e+20, 1e+21], "seebeck_coefficient_microvolt_per_K": {"300 K": [-383, -198, -68, null], "600 K": [-460, -293, -127, null], "900 K": [-180, -324, -176, null]}, "seebeck_coefficient_with_scattering_by_density_of_states_microvolt_per_K": {"300 K": [-319, -140, -35, null], "600 K": [-406, -224, -71, null], "900 K": [-308, -268, -105, null]}, "seebeck_coefficient_by_axis_microvolt_per_K": {"a": {"300 K": [-379, -197, -63, null], "600 K": [-450, -286, -114, null], "900 K": [-202, -310, -152, null]}, "b": {"300 K": [-382, -198, -72, null], "600 K": [-473, -299, -137, null], "900 K": [-161, -334, -191, null]}, "c": {"300 K": [-383, -199, -68, null], "600 K": [-460, -293, -127, null], "900 K": [-179, -325, -177, null]}}, "conductivity_over_relaxation_time_1e18_per_ohm_m_s": {"300 K": [0.11, 1.2, 12, null], "600 K": [0.12, 1.2, 11, null], "900 K": [0.43, 1.2, 11, null]}, "conductivity_over_relaxation_time_by_axis_1e18_per_ohm_m_s": {"a": {"300 K": [0.048, 0.48, 4.8, null], "600 K": [0.05, 0.47, 4.4, null], "900 K": [0.16, 0.46, 3.9, null]}, "b": {"300 K": [0.04, 0.41, 4.2, null], "600 K": [0.043, 0.42, 4.2, null], "900 K": [0.16, 0.45, 4.2, null]}, "c": {"300 K": [0.26, 2.6, 26, null], "600 K": [0.27, 2.6, 25, null], "900 K": [0.97, 2.7, 24, null]}}, "undoped_seebeck_coefficient_microvolt_per_K": {"300 K": -172, "600 K": -118, "900 K": -100}, "undoped_seebeck_coefficient_with_scattering_by_density_of_states_microvolt_per_K": {"300 K": -442, "600 K": -373, "900 K": -291}, "undoped_seebeck_coefficient_by_axis_microvolt_per_K": {"a": {"300 K": 266, "600 K": -72, "900 K": -134}, "b": {"300 K": -429, "600 K": -229, "900 K": -70}, "c": {"300 K": -274, "600 K": -111, "900 K": -99}}, "undoped_conductivity_over_relaxation_time_1e18_per_ohm_m_s": {"300 K": 4.7e-05, "600 K": 0.033, "900 K": 0.4}, "undoped_conductivity_over_relaxation_time_by_axis_1e18_per_ohm_m_s": {"a": {"300 K": 3.1e-05, "600 K": 0.015, "900 K": 0.15}, "b": {"300 K": 1.4e-05, "600 K": 0.01, "900 K": 0.15}, "c": {"300 K": 9.7e-05, "600 K": 0.073, "900 K": 0.89}}, "undoped_carriers_of_each_sign_per_cm3": {"300 K": 240000000000000.0, "600 K": 1.8e+17, "900 K": 2.3e+18}, "fermi_level_above_the_conduction_band_bottom_eV": {"300 K": [-0.04, 0.03, 0.17, null], "600 K": [-0.15, -0.02, 0.16, null], "900 K": [-0.2, -0.1, 0.12, null]}, "conductivity_mass_in_electron_masses": {"300 K": [0.25, 0.24, 0.24, null], "600 K": [0.24, 0.24, 0.25, null], "900 K": [0.25, 0.25, 0.26, null]}, "seebeck_mass_in_electron_masses": {"300 K": [0.42, 0.44, 0.5, null], "600 K": [0.48, 0.48, 0.52, null], "900 K": [0.52, 0.52, 0.56, null]}, "highest_power_factor_over_relaxation_time_1e10_W_per_m_K2_s": {"300 K": 6.0, "600 K": 20, "900 K": 40}, "doping_at_that_power_factor_per_cm3": {"300 K": 5e+19, "600 K": 7e+20, "900 K": 6e+20}, "seebeck_coefficient_at_that_power_factor_microvolt_per_K": {"300 K": -103, "600 K": -56, "900 K": -89}, "with_a_coefficient_of_at_least_100_microvolt_per_K": {"highest_power_factor_over_relaxation_time_1e10_W_per_m_K2_s": {"600 K": 18, "900 K": 39}, "doping_at_that_power_factor_per_cm3": {"600 K": 1e+20, "900 K": 4e+20}, "seebeck_coefficient_at_that_power_factor_microvolt_per_K": {"600 K": -114, "900 K": -101}}, "gap_of_these_bands_eV": 0.53}, "structure": {"cell": {"a": 9.181, "b": 7.519, "c": 5.82}, "sites": [["Na", "8g", 0.1784, 0.3365, 0.25], ["Au", "4a", 0, 0, 0], ["Sb", "4c", 0, 0.7019, 0.25]], "relaxed_in": "r²SCAN+rVV10", "starting_structure": "a measured one from the Crystallography Open Database"}, "ground_state": {"method": "r²SCAN+rVV10", "program": "dft", "energy_above_hull_meV_per_atom": 0, "magnetic_order": "none"}, "notes_on_the_results": {"notes": ["The bands are r²SCAN's, corrected by a fit to HSE06's own levels at 38 k-points. Near the edges the fit misses a point that is left out of it by about 5 meV, on average.", "The bands have a gap of 0.53 eV, against a gap of 0.38 eV in r²SCAN with spin–orbit coupling. HSE06 was made self-consistent on a thin k-mesh, which can widen a narrow gap by about 0.05 eV.", "Within 0.3 eV of their bottom, the conduction bands have minima at Γ (one valley) and at the zone-boundary point k = (1, 0, 0) (one valley, 0.07 eV higher). Here k is in the reciprocal axes of the conventional cell. Valleys with a barrier of under 15 meV between them count as one.", "The undoped crystal's own electrons and holes change the coefficient by 10 μV/K or more up to 10¹⁸ per cm³ at 600 K and up to 10¹⁹ at 900 K, and the second set's often at heavier doping and lower temperature too. Those values hang on the gap, and on giving electrons and holes the same relaxation time.", "A null Seebeck coefficient at one doping is where the Fermi level would lie over 0.5 eV beyond the gap, which wasn't calculated.", "The highest power factor is sought among the dopings of 10¹⁷ to 10²¹ per cm³ that give the coefficient the carriers' own sign, and leave the Fermi level within 0.5 eV of the gap. At 600 and 900 K its coefficient is under 100 μV/K in size, so the carriers' own conduction of heat would leave a poor thermoelectric."]}, "run_times": {"this_property": ["r²SCAN single point, 2 runs (8 atoms): 9 s (48 k-points) and 17 s (192 k-points) on 4 vCPUs (Intel Xeon).", "r²SCAN single point with band energies, 2 runs (8 atoms, 120 k-points): 19 s (bands at 64 k-points) and 23 s (bands at 118 k-points) on 4 vCPUs (AMD EPYC).", "r²SCAN+SOC single point with band energies, 9 runs (8 atoms, 96 k-points): from 7 s (bands at 8 k-points) to 29 s (bands at 81 k-points) on 16 vCPUs (Intel Xeon), summing to 2.9 min.", "Gaussian-process model of a hybrid's correction to the bands, 3 runs: 2 s each on 4 vCPUs (Intel Xeon), summing to 6 s.", "HSE06+SOC single point with band energies, 2 runs (8 atoms, 3×3×3 k-mesh, light settings): 56 s (bands at 12 k-points) and 78 s (bands at 18 k-points) on 16 vCPUs (Intel Xeon).", "BoltzTraP2, band interpolation and Boltzmann transport (8 atoms, 6 bands, 615 irreducible k-points): 16 s on 4 vCPUs (Intel Xeon).", "BoltzTraP2, band interpolation and search for valleys (8 atoms, 6 bands, 615 irreducible k-points): 15 s on 4 vCPUs (Intel Xeon).", "Together these used 89 vCPU-minutes."]}}